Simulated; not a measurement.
{"formula": "Y3Ir2Si2", "space_group": "Pbcm", "property": "magnetic ground state among collinear orders", "method": {"name": "r²SCAN", "program": "dft", "known_error": "On metals with no moment on V to Ni or in an f shell in our tests, it told rightly whether a magnet has a net moment or is an antiferromagnet in 4 of 7, gave moments to 7 of 18 that have no magnetic order, and made weak magnets' moments several times too large. Its competing phases and elements may have used any of our builds. Put on one zero, their energies agreed within 0.13 meV per atom in nine of ten, but about one magnetic run in fifty ended in another state."}, "notes": ["The moments are spins alone, and a site's is that within a sphere whose radius is about 0.4 of its atom's shortest bond.", "A label such as Y1 counts that element's sites, in the structure's order.", "The values with spin–orbit coupling rest on a further run, with no atom moved and the spins started along c. All the others leave it out."], "caution": "Some of these results are doubtful; see the notes after them.", "structure": {"cell": {"a": 5.694, "b": 7.75, "c": 13.014}, "sites": [["Y", "4d", 0.1176, 0.2483, 0.25], ["Y", "8e", 0.3644, 0.6085, 0.605], ["Ir", "8e", 0.1505, 0.5221, 0.0884], ["Si", "4c", 0.0837, 0.25, 0], ["Si", "4d", 0.3564, 0.5996, 0.25]], "relaxed_in": "r²SCAN", "starting_structure": "a calculated one from the Alexandria database"}, "values": {"magnetic_order": "ferromagnetic", "kind_of_order_is_decided_in_this_method": false, "net_moment_μB_per_formula_unit": 0.53, "magnetisation_T": 0.043, "site_moments_μB": {"Y1": 0.06, "Y2": 0.05}, "spin_polarisation_at_fermi_level_percent": -3, "with_spin_orbit": {"net_spin_moment_μB_per_formula_unit": 0.48}, "without_it_on_the_same_k_points": {"net_spin_moment_μB_per_formula_unit": 0.51}, "list_of_orders": [{"order": "parallel spins", "energy_meV_per_magnetic_atom": 0}, {"order": "no moments", "energy_meV_per_magnetic_atom": 4.2}]}, "ground_state": {"method": "r²SCAN", "program": "dft", "energy_above_hull_meV_per_atom": 16}, "notes_on_the_results": {"notes": ["By their coarse meshes of k-points, the list's energies can be several meV off.", "The polarisation is averaged over about 0.1 eV, and is negative since it favours the minority spin.", "The crystal lies 16 meV per atom above another structure of this formula, one built by analogy with a form of Sm₃Ir₂Si₂, in space group Cmcm.", "The magnetic order is undecided, since a rougher run with opposed spins, which are slight within the atomic spheres, ended near or below parallel spins and wasn't followed up. The values are for the lowest of the other states. DFT often gives a metal weak moments that the real one lacks, so this one's may not be real.", "No state is clearly lower than this one, of those found from ten collinear starts. The list's distances and energies, per Y, are from rougher runs with fewer k-points, on the structure relaxed from parallel spins. With the full k-points, and relaxed only where that promised a gain, the best other state lies 5.1 meV per Y higher. One rougher run, whose opposed spins are slight within the atomic spheres, ended 1.3 meV per Y below parallel spins, and isn't counted among the other states. So parallel spins may lead by less or not at all."]}}